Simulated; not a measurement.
{"film": "amorphous sp²-bonded BN", "gas": "NH₃", "method": "Plane-wave PAW DFT in VASP 6.6.1, at Γ, in fixed periodic cells with one neutral molecule or atom of the gas. The learned potential PET-MAD-S 1.6, with D3, proposed the sites and paths, and chose the optimiser's steps. Any structure here was then relaxed on r²SCAN+rVV10's own forces, with a cutoff of 400 eV and VASP's standard PAW datasets for most non-metals. Those settings also gave the vibrations, and leave multiple bonds such as N₂'s about 1% too long. Energies are single points at those structures, with more accurate datasets and a cutoff of 600 eV, in r²SCAN+rVV10, rev-vdW-DF2, PBE0-D3(BJ) and r²SCAN. The last lacks long-range dispersion, and any of them may prefer another site or path than the first's. Spin is assumed to be absent. Energies have no zero-point or thermal term, unless they say so.", "cells": "The film is modelled by 5 periodic cells, with no surface, which were chosen from 12 for a low energy and a wide gap. Each was built from chosen groups, with no dangling bond, by Wooten, Winer and Weaire's bond switching on our own rough springs, at a chosen 2.1 g/cm³, so its chemistry is assumed, and a deposited film has more defects. The learned potential PET-MAD-S 1.6 then relaxed each, with or without a brief anneal, and kept whichever of 20 or more local disturbances lowered it, and r²SCAN+rVV10 relaxed it to zero stress. This case tried 5 of them, with their atoms relaxed again in VASP.", "check_against_measurements": "This case has no verdict of its own. r²SCAN+rVV10's medians, with zero-point energy, were compared with measurements by marks that were set beforehand. For He, Ne, H₂, O₂, Ar and N₂ in plain, melt-quenched amorphous SiO₂ they're 0.07 eV from silica glass's heats of solution on average, and five bind too strongly. That passes the mark of 0.1 eV, but is 64% of their mean size, so it shows little more than that they're small. SiO₂ of ordinary density that was built by bond switching does the same.", "known_errors": "These are in r²SCAN+rVV10, with percentages of the values' mean size. A case's cells scatter by 0.12 eV (33%) on average, as a standard deviation, so a median of five is itself rough. In cells of 22 films, nearly all of light elements, eight k-points, relaxing at the final settings, or single points in a second code (our DFT code) each moved the value by at most 0.006 eV (under 2%) on average, as did eight copies of the cell with one molecule, in the learned potential. A harder search from another seed found a site more than 0.05 eV lower in 1 of 30 cells, by 0.38 eV (57% of that one).", "film_alone": {"atoms_in_a_cell": {"B": 66, "N": 66}, "density_g_per_cm3": 2.12, "median_gap_at_Γ_eV": {"r²SCAN+rVV10": 2.46, "rev-vdW-DF2": 1.95, "PBE0-D3(BJ)": 4.1, "r²SCAN": 2.49}}, "definitions": "A cell's energy of solution is that of moving one molecule or atom from the vacuum to the lowest site found in that cell, and is negative where it binds. The gas has to stay whole, with no new covalent bond, though it may bind to a metal's ion, and H₂O, NH₃, HF and H₂ to any cation. The potential relaxed it from dozens of starts in each cell, and r²SCAN+rVV10 from the lowest few of those. A real film also has rare sites that cells so small lack, which could hold the first of a gas more tightly. The gas's vibrations are harmonic, with the film held. One whose force constant is negative or under 0.05 eV/Å² is listed as soft, and is raised to that wherever it's used. The film's strain energy is that of its atoms as they stand, with the gas taken away, minus the relaxed film's. Two of the film's atoms count as bonded up to 0.33 Å beyond their covalent radii's sum, but not a metal to a metal, Si or Ge, nor two cations that only share an edge. A bond is listed as broken or made only if their distance also changes by more than 0.5 Å.", "cells_with_a_value": 5, "doubts": ["Some of these results are doubtful; see the notes after them."], "free_gas_in_r²SCAN+rVV10": {"bonds_Å": [1.017, 1.017, 1.018], "wavenumbers_per_cm": [1030, 1650, 1650, 3460, 3580, 3580]}, "median_energy_of_solution_eV": {"r²SCAN+rVV10": -1.56, "rev-vdW-DF2": -1.64, "PBE0-D3(BJ)": -1.57, "r²SCAN": -1.25}, "methods_with_dispersion_agree": {"on_the_sign": true, "spread_eV": 0.08, "as_a_percent_of_r²SCAN+rVV10's": 5}, "r²SCAN+rVV10's_median_with_the_gas's_zero-point_energy_eV": -1.38, "by_cell": {"cell 1": {"energy_above_the_free_gas_eV": {"r²SCAN+rVV10": -2.88, "rev-vdW-DF2": -2.78, "PBE0-D3(BJ)": -3.11, "r²SCAN": -2.61}, "r²SCAN+rVV10": {"zero-point_energy_above_the_free_gas's_eV": 0.18, "gas's_wavenumbers_per_cm": [220, 340, 440, 660, 890, 960, 1460, 1560, 1570, 3130, 3290, 3380], "gas's_bonds_Å": [1.029, 1.031, 1.04], "nearest_contacts_Å": "N···B 1.53, H···N 1.94, H···N 2.23, H···N 2.23, H···B 2.26, H···N 2.34", "gas's_Bader_charge": -0.01, "from_its_centre_to_the_untouched_film's_nearest_atom_Å": 2.03, "film's_largest_move_Å": "N 1.33", "film's_strain_energy_eV": 1.26, "part_of_that_which_stays_once_the_film_is_relaxed_without_the_gas_eV": 0.38, "film's_bonds_changed": {"broken": {"B–N": 3}, "made": {"B–N": 4}}, "gas's_atoms_from_its_centre_Å": "N 0.01 0.07 0.01; H 0.26 -0.49 0.84; H 0.61 -0.28 -0.75; H -0.95 -0.20 -0.27", "film's_atoms_within_4_Å_of_that_centre": "B 0.26 1.56 0.27; N 1.32 1.88 1.15; N -0.54 2.52 -0.38; N 2.59 -0.27 0.76; N -1.35 0.88 -2.18; N -2.25 -1.59 0.10; B 2.18 -1.66 0.80; B -1.85 -1.70 1.49; B 2.26 0.86 1.64; B -1.24 2.25 -1.61; N 1.43 -2.01 1.97; B -0.33 0.69 -3.25; N -0.91 -2.85 1.74; B -2.77 0.57 -2.13; N 0.41 -0.53 -3.48; N -2.25 -0.96 2.59; N 2.48 -2.57 -0.33; B -1.95 -3.06 -0.16; B 0.46 -3.07 1.92; B -2.82 0.38 2.45; B 3.77 -0.15 -0.05; B -3.45 -1.44 -0.77; N -2.18 1.60 2.72; N -0.33 0.06 3.82; N -1.12 -3.53 -1.22; B -0.21 3.92 -0.15; B 1.53 3.28 1.54; B 0.00 -1.94 -3.43; B -1.00 1.34 3.56"}}, "cell 2": {"energy_above_the_free_gas_eV": {"r²SCAN+rVV10": -1.27, "rev-vdW-DF2": -1.64, "PBE0-D3(BJ)": -1.37, "r²SCAN": -0.89}, "r²SCAN+rVV10": {"zero-point_energy_above_the_free_gas's_eV": 0.18, "gas's_wavenumbers_per_cm": [270, 370, 470, 610, 930, 970, 1410, 1590, 1660, 3090, 3110, 3420], "gas's_bonds_Å": [1.026, 1.04, 1.041], "nearest_contacts_Å": "N···B 1.58, H···N 1.83, H···N 1.95, H···B 2.37, H···B 2.38, H···B 2.45", "gas's_Bader_charge": -0.03, "from_its_centre_to_the_untouched_film's_nearest_atom_Å": 1.93, "film's_largest_move_Å": "B 0.59", "film's_strain_energy_eV": 1.48, "film's_bonds_changed": {"made": {"B–N": 3}}, "gas's_atoms_from_its_centre_Å": "N 0.01 -0.01 -0.07; H -0.11 0.99 0.09; H -0.83 -0.46 0.36; H 0.82 -0.36 0.49", "film's_atoms_within_4_Å_of_that_centre": "B 0.03 -0.51 -1.57; N 0.81 0.67 -2.40; N -1.40 -0.66 -2.11; N 0.65 -1.93 -1.66; N -2.30 -1.52 0.10; B 1.43 1.85 -1.60; N 1.58 -1.12 2.12; N 0.19 0.89 2.74; B 0.43 -0.53 2.82; B 2.26 1.85 0.81; B -2.53 -1.09 -1.35; B -1.48 -2.73 0.15; N 2.56 1.76 -0.63; N -2.07 1.73 2.04; B -3.01 0.98 1.25; B -1.22 1.16 3.07; N 1.48 2.84 1.51; B 2.03 -2.09 -2.05; N 2.99 0.96 1.74; B -0.20 -3.09 -1.87; B 2.66 -0.15 2.52; B 2.13 0.13 -3.04; B 1.00 2.22 2.83; B -3.25 -1.46 1.24; N 2.83 -0.91 -2.33; N -1.04 -3.38 1.39; N 0.98 3.11 -1.96; B -1.20 -1.05 -3.50; N -1.37 -3.41 -1.15; B -0.23 1.14 -3.69; B -2.82 2.64 -0.41; N -3.60 1.47 0.03; B 1.64 -2.51 2.51; N -0.45 -1.35 3.66"}}, "cell 3": {"energy_above_the_free_gas_eV": {"r²SCAN+rVV10": -1.44, "rev-vdW-DF2": -1.42, "PBE0-D3(BJ)": -1.5, "r²SCAN": -1.15}, "r²SCAN+rVV10": {"zero-point_energy_above_the_free_gas's_eV": 0.18, "gas's_wavenumbers_per_cm": [250, 330, 360, 500, 900, 940, 1380, 1580, 1640, 3240, 3320, 3410], "gas's_bonds_Å": [1.025, 1.03, 1.033], "nearest_contacts_Å": "N···B 1.62, H···N 1.94, H···N 2.09, H···B 2.32, H···N 2.34, H···B 2.42", "gas's_Bader_charge": 0.01, "from_its_centre_to_the_untouched_film's_nearest_atom_Å": 2.07, "film's_largest_move_Å": "B 0.39", "film's_strain_energy_eV": 1.19, "film's_bonds_changed": "none", "gas's_atoms_from_its_centre_Å": "N -0.03 0.05 0.02; H -0.55 -0.78 0.32; H 0.12 -0.02 -1.00; H 0.89 0.06 0.47", "film's_atoms_within_4_Å_of_that_centre": "B -0.71 1.48 0.37; N -0.13 2.54 -0.56; N -2.22 1.39 0.14; N -0.38 1.98 1.82; N 1.00 0.96 -2.43; B 0.54 2.24 -1.76; N 2.02 1.40 1.61; N -0.84 -0.27 2.89; B -1.90 -0.92 2.20; B 2.39 0.80 -2.05; B -3.20 0.34 0.51; N -1.69 -2.24 1.75; B -0.82 1.24 2.97; B 0.98 2.38 2.16; N 2.91 1.51 -0.86; B 0.32 -1.05 3.23; B 2.40 0.35 2.54; B 3.06 1.64 0.57; N -2.66 -2.43 -0.57; N -3.23 -0.34 1.80; N 1.50 -0.25 3.58; B -2.90 2.60 -0.18; B -0.70 -3.12 2.30; B -3.51 -1.41 -1.21; B -0.91 3.82 -0.59; B -2.79 -2.71 0.87; N 0.36 -2.51 3.09"}}, "cell 4": {"energy_above_the_free_gas_eV": {"r²SCAN+rVV10": -1.56, "rev-vdW-DF2": -1.54, "PBE0-D3(BJ)": -1.57, "r²SCAN": -1.25}, "r²SCAN+rVV10": {"zero-point_energy_above_the_free_gas's_eV": 0.18, "gas's_wavenumbers_per_cm": [250, 270, 330, 500, 840, 890, 1340, 1570, 1630, 3310, 3410, 3480], "gas's_bonds_Å": [1.023, 1.026, 1.03], "nearest_contacts_Å": "N···B 1.62, H···N 2.12, H···N 2.29, H···N 2.43, N···N 2.50, N···N 2.56", "gas's_Bader_charge": 0.02, "from_its_centre_to_the_untouched_film's_nearest_atom_Å": 2.02, "film's_largest_move_Å": "B 0.34", "film's_strain_energy_eV": 1.07, "film's_bonds_changed": "none", "gas's_atoms_from_its_centre_Å": "N 0.04 0.00 0.05; H -0.30 -0.95 -0.12; H -0.76 0.60 0.28; H 0.46 0.32 -0.83", "film's_atoms_within_4_Å_of_that_centre": "B 1.15 -0.01 1.24; N 1.66 1.47 1.26; N 0.49 -0.48 2.53; N 2.31 -0.94 0.84; N 0.88 -2.71 -0.22; B 1.13 2.58 0.51; N -1.98 -0.06 2.10; B 2.19 -2.08 0.04; B -0.76 0.03 2.93; N -1.80 0.68 -2.71; B -2.21 1.76 -1.86; B -2.57 -1.32 1.77; N -3.01 1.40 -0.72; N -2.07 2.35 1.32; B 0.57 -3.03 -1.61; N 1.90 2.96 -0.72; N 0.05 3.49 0.82; B -2.43 1.35 2.30; B 0.29 -3.57 0.78; B 3.09 1.49 1.40; B -3.21 2.20 0.43; B 3.59 -0.76 1.47; N -2.96 -2.21 -1.40; B 1.33 -0.86 3.63"}}, "cell 5": {"energy_above_the_free_gas_eV": {"r²SCAN+rVV10": -3.25, "rev-vdW-DF2": -3.2, "PBE0-D3(BJ)": -3.34, "r²SCAN": -2.96}, "r²SCAN+rVV10": {"zero-point_energy_above_the_free_gas's_eV": 0.14, "gas's_wavenumbers_per_cm": [300, 300, 470, 610, 920, 990, 1460, 1560, 1590, 2310, 3330, 3450], "gas's_bonds_Å": [1.025, 1.03, 1.092], "nearest_contacts_Å": "N···B 1.55, H···N 1.70, H···B 2.24, H···B 2.26, H···N 2.31, H···B 2.40", "gas's_Bader_charge": -0.04, "from_its_centre_to_the_untouched_film's_nearest_atom_Å": 2.39, "film's_largest_move_Å": "N 1.95", "film's_strain_energy_eV": 0.94, "film's_bonds_changed": {"broken": {"B–N": 2}, "made": {"B–N": 3}}, "gas's_atoms_from_its_centre_Å": "N -0.01 -0.06 -0.05; H 0.79 -0.17 0.69; H 0.25 0.79 -0.55; H -0.86 0.20 0.48", "film's_atoms_within_4_Å_of_that_centre": "B -0.25 -1.19 -1.08; N 0.13 -0.91 -2.38; N -0.93 -2.40 -0.82; N 2.09 -0.17 1.77; B -1.11 -1.28 2.36; N 3.02 -0.23 -0.49; B 2.87 -0.99 0.78; N -1.70 -2.18 1.49; B 0.98 0.05 -3.06; N 0.24 -1.60 2.78; B -1.08 -3.00 0.49; B -2.82 0.17 1.59; N -2.66 1.50 1.10; B 3.04 1.23 -0.36; B 1.43 -0.77 2.95; N -1.98 -0.16 2.74; N 2.76 2.03 0.85; B -3.06 1.84 -0.28; B 2.73 1.16 2.03; N -3.56 -0.81 0.80; B 3.24 -0.51 -1.96; B -0.41 -1.76 -3.41; N 2.37 -0.21 -3.04; B -3.06 -2.16 1.04; N -3.66 0.78 -1.11; B 0.33 2.33 -3.13; N 0.21 1.03 -3.83; B -3.90 -0.56 -0.59"}}}, "notes_on_the_results": {"doubts": ["The gas broke up or bonded to the film in 23 of the learned potential's 874 relaxations to a site. Those runs are left out. Many starts force it into tight places, so that share isn't a likelihood. Such a reaction could hold it more tightly, or carry it through in another form.", "At cell 5's lowest site, the film has settled 0.07 eV below its first form, even with the gas taken out, so that energy counts from the settled film."]}, "run_times": ["r²SCAN+rVV10 relaxation and vibrations of the free gas, in VASP (4 atoms): 650 s on 16 vCPUs (Intel Xeon).", "single points in r²SCAN+rVV10, then rev-vdW-DF2, then r²SCAN, then PBE0-D3(BJ), in VASP, 17 runs (4 to 136 atoms): 165 to 1,982 s each on 16 vCPUs (AMD EPYC, Intel Xeon).", "r²SCAN+rVV10 relaxation of the film alone, in VASP, 13 runs (132 atoms): 158 to 742 s each on 16 vCPUs (AMD EPYC, Intel Xeon).", "the search for sites and paths with the learned potential PET-MAD-S 1.6, 5 runs (136 atoms): 11,664 to 13,493 s each on 16 vCPUs (AMD EPYC).", "r²SCAN+rVV10 relaxation of the gas at a site, in VASP, 12 runs (136 atoms): 110 to 309 s each on 16 vCPUs (AMD EPYC, Intel Xeon).", "r²SCAN+rVV10 search for the saddle at a top, in VASP, 35 runs (136 atoms): 310 to 2,445 s each on 16 vCPUs (AMD EPYC, Intel Xeon).", "r²SCAN+rVV10 relaxations from both sides of the highest top, in VASP, 5 runs (136 atoms): 912 to 2,318 s each on 16 vCPUs (AMD EPYC, Intel Xeon).", "single points in r²SCAN+rVV10, in VASP, 10 runs (132 atoms): 171 to 610 s each on 16 vCPUs (AMD EPYC, Intel Xeon).", "r²SCAN+rVV10 vibrations of the gas in the held film, in VASP, 10 runs (136 atoms): 738 to 1,171 s each on 16 vCPUs (AMD EPYC, Intel Xeon)."]}